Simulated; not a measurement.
{"formula": "NaAgCuF6", "space_group": "P4_2nm", "property": "a calculation that gave no result", "of": {"calculation": "a fit to the energies of spin orders", "settings": {"transition": "Néel"}}, "method": {"name": "a fit to the energies of spin orders, for the crystal as relaxed in r²SCAN+U (U = 3 eV on Cu)", "program": "The DFT code for the ground state"}, "notes": ["The remaining notes are on the crystal's structure and ground state.", "r²SCAN+U can choose the wrong magnetic order, or give one to a crystal that really has none.", "Where Cu is beyond divalent, the gap and the moments can be false: r²SCAN with a U gave both to LaCuO₃, whose films are paramagnetic metals (Wang et al., arXiv:2504.07369, 2025)."], "caution": "Some of these results are doubtful; see the notes after them.", "structure": {"cell": {"a": 4.823, "c": 9.902}, "sites": [["Na", "2a", 0, 0, 0], ["Ag", "2a", 0, 0, 0.3273], ["Cu", "2a", 0, 0, 0.6652], ["F", "4c", 0.1816, 0.1816, 0.5218], ["F", "4c", 0.195, 0.195, 0.8108], ["F", "4c", 0.2262, 0.2262, 0.1676]], "relaxed_in": "r²SCAN+U (U = 3 eV on Cu)", "starting_structure": "a calculated one from the Alexandria database"}, "ground_state": {"method": "r²SCAN+U", "program": "dft", "energy_above_hull_meV_per_atom": 64, "magnetic_order": "antiferromagnetic"}, "notes_on_the_results": {"notes": ["Those differ slightly, which adds to the error of any difference between the runs, and can by itself fail a check.", "The calculation in r²SCAN+U (U = 3 eV on Cu) gave no ordering temperature. The couplings were to be fitted to the energies of collinear orders. 12 runs were made, in cells of up to 36 atoms, of which 6 are left out, for moments that changed their sizes or directions. The k-meshes have 36 to 72 points. That leaves too few to fix the couplings, so there are no values. Spins that turn over or change size with their order don't follow a Heisenberg model.", "The remaining notes are on the crystal's structure and ground state.", "The crystal has moments on Ag, which has no U, and in our tests on such compounds the gap in r²SCAN+U was typically a third of HSE06's."]}, "run_times": {"this_calculation": ["r²SCAN+U single point, 2 runs (18 atoms, 72 k-points, spin-polarised): 30 to 34 s each on 4 vCPUs (Intel Xeon).", "r²SCAN+U single point, 4 runs (36 atoms, 36 k-points, spin-polarised): 23 to 43 s each on 16 vCPUs (Intel Xeon), summing to 2.0 min.", "r²SCAN+U single point, 2 runs (18 atoms, 72 k-points, spin-polarised): 52 to 88 s each on 4 vCPUs (Intel Xeon).", "r²SCAN+U single point, 4 runs (36 atoms, 36 k-points, spin-polarised): 37 s to 2.0 min each on 16 vCPUs (Intel Xeon), summing to 4.8 min.", "Together these used 2.1 vCPU-hours."]}}